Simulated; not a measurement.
{"formula": "Cu2MgMn3O8", "space_group": "P4_332", "property": "surface energy and band edges", "of": {"face": "(1 1 0)", "terminations": ["2 O, with Mg2Mn2 at 0.16 Å beneath it as cut", "2 O, with Cu4MgMn3O8 at 1.23 Å beneath it as cut"]}, "method": {"name": "r²SCAN on a slab", "program": "dft"}, "notes": ["The cut parts a slightly buckled plane of atoms, and a face that ends in the whole plane can have very different values.", "The slab's two sides differ, so its energy and stress are their means, and any pair of numbers is in the order of the terminations.", "The slab is bare and stoichiometric. A learned potential (PET-OMat) chose its cut.", "The remaining notes are on the crystal's structure and ground state.", "r²SCAN can choose the wrong magnetic order, or give one to a crystal that really has none."], "caution": "Some of these results are doubtful; see the notes after them.", "values": {"mean_surface_energy_J_per_m2": null, "ionisation_energy_eV": null, "electron_affinity_eV": null}, "structure": {"cell": {"a": 8.253}, "sites": [["Cu", "8c", 0.5067, 0.5067, 0.5067], ["Mg", "4a", 0.125, 0.125, 0.125], ["Mn", "12d", 0.125, 0.6197, 0.6303], ["O", "8c", 0.3661, 0.3661, 0.3661], ["O", "24e", 0.0993, 0.8758, 0.107]], "relaxed_in": "r²SCAN", "starting_structure": "a calculated one from the Materials Project", "slab": {"atoms": 168, "thickness_A": 17.5, "surface_cell": {"a": 8.25, "b": 11.67, "gamma": 90.0}}}, "ground_state": {"method": "r²SCAN", "program": "dft", "energy_above_hull_meV_per_atom": 0, "magnetic_order": "ferromagnetic"}, "notes_on_the_results": {"notes": ["Those differ slightly, which adds to the error of any difference between the runs, and can by itself fail a check.", "As cut, the slab has an electric field inside, from a polar cut or from charge that passes between its sides, and it wasn't relaxed. Another termination of this face needn't have one. Such a field tilts a slab's levels, and makes its energy depend on its thickness. So its figures are unreliable, and none is given as a value.", "The cut breaks 8.3 Mg–O (2.07 Å), 6.2 Cu–O (1.98 Å) and 6.2 Mn–O (1.90 to 1.95 Å) bonds per nm², for the two new faces together.", "In r²SCAN+U (U = 1.7 eV on Mn) the crystal has a gap of 0.17 eV. Here it's relaxed and cut without the U, which our slabs keep only for closed shells, or for magnets with a clear gap. The slab's d or f electrons may still have settled in other orbitals than the crystal's, which isn't checked directly.", "The remaining notes are on the crystal's structure and ground state.", "Without a U, the gap in r²SCAN of a compound with moments on an open d shell can be several times too narrow."], "on_the_method": {"known_error": "None applies, since it gives no value."}}, "run_times": {"this_property": ["The learned potential PET-OMat, first guess at the structure, which DFT may not use (56 atoms): 18 s on 4 vCPUs (AMD EPYC).", "The learned potential PET-OMat, screening and relaxations of candidate slabs, 6 runs: from 8 s (at most 96 atoms) to 7.1 min (at most 198 atoms, 4 faces) on 16 vCPUs (AMD EPYC), summing to 17 min.", "r²SCAN relaxation in a fixed cell, 7 runs (spin-polarised, cell with vacuum): from 3.3 min (112 atoms, 9 k-points, 9 steps) to 27 min (112 atoms, 20 k-points, 8 steps) on 16 vCPUs, summing to 55 min.", "r²SCAN relaxation in a fixed cell, 3 runs (spin-polarised, cell with vacuum): from 13 min (280 atoms, 16 k-points, 5 steps) to 22 min (168 atoms, 20 k-points, 7 steps) on 32 vCPUs (Intel Xeon), summing to 54 min.", "r²SCAN single point, 17 runs (spin-polarised): from 40 s (56 atoms, 72 k-points) to 16 min (280 atoms, 9 k-points, cell with vacuum) on 16 vCPUs, summing to 1.7 h.", "r²SCAN single point, 6 runs (spin-polarised, cell with vacuum): from 8.9 min (280 atoms, 25 k-points) to 34 min (168 atoms, 35 k-points) on 32 vCPUs, summing to 2.4 h.", "r²SCAN single point with band energies, 3 runs (spin-polarised): from 15 s (56 atoms, 32 k-points, bands at 1 k-point) to 13 min (168 atoms, 16 k-points, bands at 16 k-points, cell with vacuum) on 16 vCPUs (AMD EPYC), summing to 14 min.", "r²SCAN single point with band energies (280 atoms, 25 k-points, bands at 6 k-points, spin-polarised, cell with vacuum): 12 min on 32 vCPUs (AMD EPYC).", "HSE06 single point with band energies, 2 runs (56 atoms, 2×2×2 k-mesh, bands at 2 k-points, spin-polarised): 63 s to 2.2 min each on 32 vCPUs.", "PBEsol+U single point, 6 runs (56 atoms, 4 k-points, spin-polarised): 10 to 41 s each on 4 vCPUs, summing to 2.4 min.", "PBEsol+U search for the lowest filling of the orbitals (56 atoms, 4 k-points, spin-polarised, light settings): 16 s on 4 vCPUs (AMD EPYC).", "HSE06 single point (112 atoms, 4 k-points, spin-polarised, cell with vacuum): 15 min on 16 vCPUs (Intel Xeon).", "HSE06 single point (112 atoms, 6 k-points, spin-polarised, cell with vacuum): 14 min on 32 vCPUs (AMD EPYC).", "r²SCAN relaxation in a fixed cell (168 atoms, 4 k-points, spin-polarised, cell with vacuum, 6 steps): 38 min on 16 vCPUs (AMD EPYC).", "Together these used 187 vCPU-hours.", "These runs were for 5 cuts of its faces together."]}}